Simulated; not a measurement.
{"formula": "Na2SnGe2O6(OH)2", "space_group": "P-1", "property": "Seebeck coefficient against doping and temperature", "of": {"carriers": "electrons"}, "method": {"name": "Boltzmann equation at a constant relaxation time, on HSE06's bands with spin–orbit coupling, as our own script fitted them to its levels and r²SCAN's", "program": "The DFT code and BoltzTraP2 26.3.1", "known_error": "In our only tests with gaps over 1 eV in r²SCAN, on three oxides and TiCoSb, whose gaps reach 2.2 eV, it fell short of all 14 measured coefficients, typically by a third. Our checks add no k-points between the lines that a note describes, so a value can occasionally be off by several times what they show, above all where many bands cross near an edge, as in a supercell."}, "notes": ["Each mass is that of one parabolic band with as many electrons and the same conductivity or Seebeck coefficient.", "The values without an axis are for grains of all orientations side by side. In so low a symmetry the axes are the conductivity's principal ones, which are found anew at each doping and temperature.", "While one sign of carrier conducts, the coefficient depends on how the relaxation time changes with energy, and not on its length. The second set of values has scattering in proportion to the density of states, which in doped crystals missed measurements by more, nearly always falling short, and sometimes had the wrong sign.", "The highest power factor is sought among the dopings of 10¹⁷ to 10²¹ per cm³ that give the coefficient the carriers' own sign, and leave the Fermi level within 0.5 eV of the gap.", "Doping only moves the Fermi level in the static crystal's bands, which is crude at 10²¹ per cm³. Phonon drag and polarons are left out, and whether the crystal can be so doped or so heated isn't calculated.", "The remaining notes are on the crystal's structure and ground state.", "The gap in r²SCAN is typically 20 to 30% too narrow, by our tests."], "caution": "Some of these results are doubtful; see the notes after them.", "values": {"net_doping_per_cm3": [1e+18, 1e+19, 1e+20, 1e+21], "seebeck_coefficient_microvolt_per_K": {"300 K": [-380, -192, -58, null], "600 K": [-470, -276, -107, null], "900 K": [-523, -327, -146, null]}, "seebeck_coefficient_with_scattering_by_density_of_states_microvolt_per_K": {"300 K": [-336, -152, -34, null], "600 K": [-422, -229, -69, null], "900 K": [-472, -276, -101, null]}, "seebeck_coefficient_by_axis_microvolt_per_K": {"best conducting": {"300 K": [-381, -193, -59, null], "600 K": [-473, -278, -112, null], "900 K": [-529, -332, -154, null]}, "second": {"300 K": [-381, -192, -59, null], "600 K": [-472, -278, -111, null], "900 K": [-527, -331, -152, null]}, "third": {"300 K": [-379, -190, -54, null], "600 K": [-465, -270, -97, null], "900 K": [-510, -313, -125, null]}}, "conductivity_over_relaxation_time_1e18_per_ohm_m_s": {"300 K": [0.067, 0.66, 6.2, null], "600 K": [0.064, 0.64, 6.0, null], "900 K": [0.062, 0.61, 5.8, null]}, "conductivity_over_relaxation_time_by_axis_1e18_per_ohm_m_s": {"best conducting": {"300 K": [0.074, 0.74, 7.1, null], "600 K": [0.073, 0.72, 7.0, null], "900 K": [0.071, 0.7, 6.8, null]}, "second": {"300 K": [0.068, 0.67, 6.4, null], "600 K": [0.066, 0.65, 6.3, null], "900 K": [0.064, 0.63, 6.1, null]}, "third": {"300 K": [0.058, 0.58, 5.2, null], "600 K": [0.055, 0.54, 4.9, null], "900 K": [0.05, 0.5, 4.5, null]}}, "fermi_level_above_the_conduction_band_bottom_eV": {"300 K": [-0.05, 0.02, 0.18, null], "600 K": [-0.15, -0.03, 0.17, null], "900 K": [-0.28, -0.09, 0.14, null]}, "conductivity_mass_in_electron_masses": {"300 K": [0.42, 0.43, 0.45, null], "600 K": [0.44, 0.44, 0.47, null], "900 K": [0.46, 0.46, 0.49, null]}, "seebeck_mass_in_electron_masses": {"300 K": [0.41, 0.42, 0.42, null], "600 K": [0.42, 0.42, 0.42, null], "900 K": [0.42, 0.42, 0.42, null]}, "highest_power_factor_over_relaxation_time_1e10_W_per_m_K2_s": {"300 K": 2.7, "600 K": 7.2, "900 K": 12}, "doping_at_that_power_factor_per_cm3": {"300 K": 2e+19, "600 K": 6e+19, "900 K": 1e+20}, "seebeck_coefficient_at_that_power_factor_microvolt_per_K": {"300 K": -130, "600 K": -136, "900 K": -148}, "gap_of_these_bands_eV": 4.84}, "structure": {"cell": {"a": 5.537, "b": 5.867, "c": 11.365, "alpha": 88, "beta": 79.7, "gamma": 75.77}, "sites": [["Na", "2i", -0.009, 0.8244, 0.6504], ["Na", "2i", 0.2617, 0.4203, 0.062], ["Sn", "1a", 0, 0, 0], ["Sn", "1f", 0.5, 0, 0.5], ["Ge", "2i", 0.1783, 0.2837, 0.7497], ["Ge", "2i", 0.3261, 0.5604, 0.3748], ["O", "2i", 0.1322, 0.5582, 0.2662], ["O", "2i", 0.1644, 0.0637, 0.1406], ["O", "2i", 0.1576, 0.2526, 0.903], ["O", "2i", 0.2467, 0.8323, 0.4466], ["O", "2i", 0.2802, 0.3219, 0.4627], ["O", "2i", 0.2945, 0.0249, 0.6687], ["O", "2i", 0.3135, 0.7388, 0.938], ["O", "2i", 0.3595, 0.496, 0.7079], ["H", "2i", 0.3414, 0.982, 0.1256], ["H", "2i", 0.3131, 0.7011, 0.8557]], "relaxed_in": "r²SCAN", "starting_structure": "a calculated one from the Materials Project"}, "ground_state": {"method": "r²SCAN", "program": "dft", "energy_above_hull_meV_per_atom": 0, "magnetic_order": "none"}, "notes_on_the_results": {"notes": ["The bands are r²SCAN's, corrected by a fit to HSE06's own levels at 37 k-points. Near the edges the fit misses a point that is left out of it by about 6 meV, on average.", "The bands have a gap of 4.84 eV, against a gap of 3.65 eV in r²SCAN with spin–orbit coupling.", "Within 0.3 eV of their bottom, the conduction bands have minima at Γ (one valley).", "The sums count the calculated bands' states within 1.2 eV of the band edges, with BoltzTraP2's limit on the Fermi function's argument (fd._FD_XMAX) set to 60. For the second set, our script finds the mean squared velocity at each energy in bins of 0.005 meV, on up to eight randomly shifted k-meshes.", "BoltzTraP2 interpolated the bands from 1,026 k-points that symmetry leaves distinct, and misses further points near the edges by about 1 meV. The crystal's lattice planes lie up to 11.2 Å apart, so each k-point near a band edge was put on a line of 16 across the zone, at right angles to those planes. As a check, the sums were repeated with lines of half as many, and with a Fourier series that is smoother from one line to the next, each time with other random shifts. That changes the given tables of Seebeck coefficients and conductivities by 1% or less, with a coefficient's size taken as at least 86 μV/K and at most 500.", "A null Seebeck coefficient at one doping is where the Fermi level would lie over 0.5 eV beyond the gap, which wasn't calculated."]}, "run_times": {"this_property": ["r²SCAN+SOC single point with band energies, 6 runs (30 atoms, 30 k-points): from 18 s (bands at 7 k-points) to 44 s (bands at 53 k-points) on 16 vCPUs (AMD EPYC), summing to 3.2 min.", "Gaussian-process model of a hybrid's correction to the bands, 3 runs: 2 s each on 4 vCPUs, summing to 6 s.", "HSE06+SOC single point with band energies, 4 runs (30 atoms, 12 k-points, light settings): from 55 s to 94 s (both of those: bands at 6 k-points) on 32 vCPUs, summing to 4.5 min.", "r²SCAN+SOC single point with band energies, 12 runs (30 atoms, 30 k-points): from 64 s to 3.1 min (both of those: bands at 70 k-points) on 16 vCPUs (Intel Xeon), summing to 20 min.", "BoltzTraP2, band interpolation and Boltzmann transport, 3 runs (30 atoms, 20 bands): from 36 s (514 irreducible k-points) to 59 s (1,026 irreducible k-points) on 4 vCPUs (AMD EPYC), summing to 2.4 min.", "BoltzTraP2, band interpolation and search for valleys (30 atoms, 20 bands, 191 irreducible k-points): 6 s on 4 vCPUs (AMD EPYC).", "Together these used 8.7 vCPU-hours."]}}